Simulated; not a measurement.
{"formula": "RhSbO4", "space_group": "I4_1md", "property": "Pockels effect", "method": {"name": "r²SCAN perturbation theory for χ⁽²⁾, the Raman tensors, the Born charges and the vibrations at Γ, in a clamped cell at 0 K and at low optical frequency", "program": "The DFT code, with our own scripts for combining those by Veithen, Gonze and Ghosez's formula", "known_error": "In our tests on three crystals whose gaps in r²SCAN are under 1.5 eV, CdSe's r was 0.9 times the measured one, GaAs's 1.4 times, and CuCl's had the wrong sign."}, "notes": ["r is in Voigt's notation, with x, y and z along a, b and c. Symmetry gives the entries that aren't listed, and all change sign in the inverted crystal.", "Each largest value is over all polarisations of the light and directions of the field. The field's sense, which isn't given, is the one that makes r positive, and its parts' signs follow that.", "A field E changes the refractive index n by −n³rE/2.", "The values leave out spin–orbit coupling."], "caution": "The crystal's structure or ground state is in some doubt; see the notes after the results.", "values": {"largest_r_pm_per_V": 5.28, "largest_n3r_pm_per_V": 106, "largest_n3r_over_the_permittivity_along_the_field_pm_per_V": 9.74, "of_the_largest_r": {"light_polarised": "at θ = 26° from z, at any φ", "field": "at θ = 25° from z and at the light's φ", "electrons_part_pm_per_V": 4.76, "ions_part_pm_per_V": 0.51, "clamped_permittivity_along_the_field": 11.2, "vibrations_that_give_most": [{"frequency_cm-1": 524, "part_pm_per_V": 0.95, "kinetic_energy": "87% on O"}, {"frequency_cm-1": 613, "part_pm_per_V": -0.29, "kinetic_energy": "89% on O and 11% on Rh"}]}, "of_the_largest_n3r": {"light_polarised": "along c", "field": "along c", "refractive_index": 2.735, "r_pm_per_V": 5.18, "electrons_part_pm_per_V": 4.46, "ions_part_pm_per_V": 0.72, "vibrations_that_give_most": [{"frequency_cm-1": 524, "part_pm_per_V": 1.21, "kinetic_energy": "87% on O"}, {"frequency_cm-1": 613, "part_pm_per_V": -0.26, "kinetic_energy": "89% on O and 11% on Rh"}]}, "r_pm_per_V": {"r33": 5.18, "r13": 2.93, "r51": 2.92}, "electrons_parts_pm_per_V": {"r33": 4.46, "r13": 3.29, "r51": 2.78}, "ions_parts_pm_per_V": {"r33": 0.72, "r13": -0.36, "r51": 0.14}, "refractive_indices_for_light_polarised": {"across c": 2.515, "along c": 2.735}}, "structure": {"cell": {"a": 6.553, "c": 6.245}, "sites": [["Rh", "4a", 0, 0, 0], ["Sb", "4a", 0, 0, 0.4926], ["O", "8b", 0, 0.192, 0.7406], ["O", "8b", 0, 0.1924, 0.2511]], "relaxed_in": "r²SCAN", "starting_structure": "a calculated one from the Materials Project"}, "ground_state": {"method": "r²SCAN", "program": "dft", "energy_above_hull_meV_per_atom": 0, "magnetic_order": "none"}, "notes_on_the_results": {"notes": ["The electrons' response keeps r²SCAN's own gap, which is about 0.7 eV on its k-mesh, though a mesh can miss the band edges. The cell is clamped, as above its acoustic resonances, so the part that a piezoelectric strain adds is left out.", "The ratio of n³r to the clamped permittivity along the field is largest for about the same light and field as n³r. That permittivity is 10.9.", "The remaining notes are on the crystal's structure and ground state.", "An estimate puts this formula's other structure higher. It rests on a stored DFT result in the DFT code's r²SCAN+D4, shifted by a fit to the scale of the DFT code's r²SCAN. Only the shift depends on a structure that a learned potential relaxed.", "In our tests on compounds of Rh, Ir, Pd, Pt or Au with oxygen or a halogen, so narrow a gap in r²SCAN was typically 45 to 65% narrower than HSE06's, which may itself be too wide."]}, "run_times": {"this_property": ["r²SCAN DFPT Raman tensors and χ⁽²⁾ with their ground state (12 atoms, 4×4×4 k-mesh, 7×7×7 k-mesh for the density and further k-points of its own for the field's response): 67 s on 16 vCPUs (AMD EPYC).", "r²SCAN DFPT Γ-point phonons, permittivity and Born charges with their ground state (12 atoms, 192 k-points, further k-points of its own for the field's response): 43 s on 16 vCPUs (AMD EPYC).", "Together these used 29 vCPU-minutes."]}}